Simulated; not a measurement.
{"material": "amorphous Ge₄₀Se₄₀Te₂₀", "family": "selector and phase-change alloys", "design": {"base": "Te", "second": "Ge", "second_percent": 40, "third": "Se", "third_percent": 40, "fourth": null, "fourth_percent": 0}, "nominal_atomic_percent": {"Ge": 40.0, "Se": 40.0, "Te": 20.0}, "method": "One cell of this glass, which learned potentials quenched from the melt and DFT then relaxed. One cell's values scatter about the glass's. The melts were cooled under a load, which was chosen to bring six trial glasses near their measured densities. So fast a quench leaves more disorder than a real glass has, and the composition may really crystallise or unmix. VASP then calculated the cells in r²SCAN+rVV10 at one k-point, without spin. A cell counts as relaxed if no force is over 0.15 eV/Å. A learned potential proposes how the ions follow a strain or a field, and directions in which it slides are pinned. That can leave one cell's modulus a fifth too high. The moduli are Voigt's averages, an upper bound. Neighbours are counted within 0.4 Å of the sum of their covalent radii but not across four-membered rings, and their means are over the atoms. The mean bond length averages each kind of bond's median. The formation energy is from the elements' crystals and molecules, whose runs had their own cutoff and k-meshes, with no correction. The electrons' responses are plain r²SCAN's. The spectrum is of independent electrons on a finer mesh, with the empty bands raised by HSE06's shift. Tauc's line is fitted where α is 100,000 to 400,000 per cm. The index is at 1550 nm, from that spectrum alone. The index leaves out the defects' absorption, below the Tauc gap or under 0.25 eV in r²SCAN. A nearly gapless cell's index can be a fifth from the others'.", "check_against_measurements": {"summary": "Against measurements on chalcogenide films and glasses, this method's mean error, and its root-mean-square error in a change, were: density 3% low and 4% (32 cases, and 1 with no value); Young's modulus 14% low and 20% (32 cases); index 7% high and 11% (18 cases); dielectric constant κ 4% high and 24% (8 cases, and 2 with no value); Tauc gap 22% low and 29% (27 cases). Over amorphous materials of all sorts, they were 1% high and 2% for 50 bond lengths, and 1% high and 13% for 53 coordination numbers. Between like materials the Tauc gap did no better than predicting no change. There were too few cases to judge dielectric constant κ. No formation energy or thermal conductivity was compared.", "properties": {"density": {"bar": "met", "least_change_taken_as_resolved": "10%"}, "Young's modulus": {"bar": "missed, with an error in a change of 20%, against a bar of 13% and 44% for predicting no change", "least_change_taken_as_resolved": "22%"}, "refractive index": {"bar": "missed, with an error in a change of 11%, against a bar of 3.5% and 22% for predicting no change", "least_change_taken_as_resolved": "13%"}, "mean bond length": {"bar": "missed, with an error in a change of 2.7% among films, against a bar of 2% and 22% for predicting no change", "least_change_taken_as_resolved": "4%"}, "mean coordination number": {"bar": "missed, with an error in a change of 13% (15% among films), against a bar of 10% and 69% for predicting no change", "least_change_taken_as_resolved": "17%"}}, "failed": {"Tauc gap, between like materials": "an error in a change of 29%, against a bar of 9% and 24% for predicting no change"}}, "atoms_in_the_cell": {"Ge": 40, "Se": 40, "Te": 20}, "density_g_per_cm3": 4.706, "youngs_modulus_gpa": 21.105, "mean_coordination": 2.82, "mean_bond_length_angstrom": 2.512, "formation_energy_ev_per_atom": -0.09, "static_dielectric_constant": 18.594, "refractive_index": 3.437, "tauc_gap_ev": 0.675, "bulk_modulus_gpa": 16.767, "shear_modulus_gpa": 8.179, "electronic_dielectric_constant": 10.249, "hse06_gap_between_levels_at_gamma_ev": 0.892, "failures": [], "structure_from_the_learned_potential": {"cubic_cell_side_angstrom": 14.273, "positions_angstrom": {"Ge": [[3.058, 7.28, 8.211], [11.917, 10.959, 5.949], [13.633, 12.381, 0.981], [3.662, 1.667, 10.306], [2.338, 5.956, 4.685], [10.445, 14.167, 0.445], [4.765, 12.618, 5.217], [11.583, 8.59, 6.83], [2.5, 10.342, 3.512], [12.775, 10.42, 9.634], [5.083, 11.655, 1.565], [5.865, 0.272, 10.33], [12.3, 11.273, 11.955], [8.661, 4.868, 0.515], [4.694, 4.902, 12.858], [6.813, 8.163, 0.714], [5.728, 0.607, 5.479], [14.123, 13.706, 4.486], [1.013, 0.698, 7.725], [12.576, 4.762, 6.278], [12.961, 3.675, 8.46], [2.388, 10.138, 0.061], [12.82, 0.294, 7.472], [5.373, 6.026, 6.251], [9.962, 5.802, 4.118], [5.85, 11.425, 12.184], [13.46, 4.595, 2.431], [3.85, 11.931, 8.781], [10.763, 3.649, 0.179], [7.607, 7.174, 11.701], [1.687, 10.601, 10.897], [7.399, 3.635, 10.986], [6.048, 3.105, 8.026], [12.518, 3.628, 11.974], [10.064, 9.212, 3.181], [1.594, 2.73, 13.134], [2.29, 5.296, 0.825], [4.261, 8.988, 5.333], [9.346, 10.308, 12.363], [8.173, 11.824, 6.501]], "Se": [[0.587, 10.407, 1.686], [1.99, 8.104, 6.046], [6.526, 11.169, 4.745], [3.135, 11.492, 6.576], [3.401, 12.714, 3.192], [11.396, 12.057, 1.427], [3.568, 1.497, 12.768], [7.204, 4.549, 6.528], [11.558, 1.768, 8.81], [13.93, 1.727, 12.193], [8.915, 7.097, 13.825], [4.9, 6.758, 4.077], [14.128, 12.505, 12.916], [12.162, 0.559, 5.207], [12.576, 5.196, 10.201], [10.413, 2.566, 12.332], [6.069, 12.69, 8.803], [8.666, 5.565, 10.346], [3.622, 12.126, 13.748], [10.432, 4.041, 5.626], [4.42, 1.607, 7.203], [4.594, 5.537, 0.991], [3.872, 9.931, 9.999], [11.429, 9.275, 12.94], [14.106, 11.382, 5.117], [1.779, 0.485, 5.48], [11.549, 6.464, 2.598], [7.677, 8.701, 2.953], [3.449, 4.985, 7.079], [8.072, 9.27, 10.645], [13.276, 7.034, 6.34], [11.081, 8.824, 9.142], [5.164, 4.095, 10.032], [0.265, 14.225, 2.184], [5.324, 7.247, 12.021], [3.972, 9.279, 1.666], [0.553, 9.685, 8.873], [6.773, 13.771, 12.387], [5.463, 8.071, 7.491], [12.51, 5.127, 13.813]], "Te": [[1.362, 8.555, 12.633], [1.186, 3.087, 8.72], [9.349, 7.991, 5.622], [0.196, 3.804, 4.889], [8.104, 1.968, 2.699], [9.985, 11.787, 4.452], [1.947, 13.527, 9.747], [11.538, 12.357, 8.188], [7.977, 1.652, 9.176], [7.0, 3.255, 13.577], [7.719, 5.111, 2.941], [8.193, 13.591, 1.842], [1.69, 5.282, 12.503], [11.319, 2.125, 2.147], [7.637, 10.693, 0.011], [10.117, 12.69, 11.691], [8.206, 0.312, 6.208], [0.899, 6.895, 2.229], [1.591, 2.872, 1.488], [5.323, 1.932, 3.307]]}}, "structure_relaxed_by_dft": {"cubic_cell_side_angstrom": 14.486, "positions_angstrom": {"Ge": [[3.172, 7.207, 8.131], [12.08, 11.231, 6.033], [13.714, 12.55, 0.936], [3.68, 1.588, 10.617], [2.576, 5.948, 4.468], [10.48, 14.457, 0.386], [4.816, 12.771, 5.309], [11.775, 8.858, 6.916], [2.521, 10.402, 3.638], [12.867, 10.68, 9.794], [5.117, 11.688, 1.633], [5.876, 0.232, 10.587], [12.298, 11.471, 12.107], [8.744, 4.991, 0.672], [4.841, 4.886, 13.233], [6.981, 8.234, 0.743], [5.764, 0.552, 5.743], [14.298, 13.958, 4.459], [1.242, 0.631, 7.753], [12.921, 4.978, 6.473], [13.334, 3.769, 8.595], [2.334, 10.314, 0.116], [13.207, 0.366, 7.575], [5.691, 6.286, 6.103], [10.269, 5.998, 4.227], [5.82, 11.47, 12.406], [13.707, 4.736, 2.526], [3.838, 12.079, 8.908], [10.857, 3.822, 0.108], [7.597, 7.179, 11.9], [1.72, 10.759, 10.995], [7.274, 3.609, 11.234], [5.908, 3.383, 8.085], [12.803, 3.75, 12.202], [10.404, 9.456, 3.224], [1.684, 2.793, 13.421], [2.461, 5.373, 0.923], [4.3, 9.146, 5.301], [9.313, 10.404, 12.479], [8.24, 11.876, 6.562]], "Se": [[0.51, 10.631, 1.693], [2.072, 7.973, 5.93], [6.528, 11.234, 4.794], [3.143, 11.696, 6.682], [3.449, 12.78, 3.265], [11.459, 12.349, 1.405], [3.575, 1.436, 13.106], [7.608, 4.994, 6.183], [11.904, 1.877, 8.887], [14.256, 1.872, 12.374], [8.982, 7.172, 13.926], [5.161, 7.177, 3.994], [14.164, 12.671, 13.054], [12.428, 0.642, 5.33], [13.009, 5.273, 10.389], [10.688, 2.716, 12.439], [6.055, 12.855, 9.027], [8.455, 5.532, 10.426], [3.678, 12.22, 14.026], [10.837, 4.22, 5.695], [4.405, 1.446, 7.482], [4.77, 5.426, 1.203], [3.823, 10.0, 10.029], [11.44, 9.475, 13.108], [14.243, 11.635, 5.098], [1.774, 0.48, 5.39], [11.733, 6.619, 2.563], [8.041, 8.805, 2.883], [3.89, 5.006, 6.986], [8.083, 9.243, 10.781], [13.498, 7.3, 6.449], [11.132, 9.15, 9.194], [4.967, 3.886, 10.464], [0.16, 14.414, 2.124], [5.33, 7.272, 12.356], [3.901, 9.346, 1.679], [0.414, 9.783, 9.137], [6.709, 13.782, 12.643], [5.458, 8.312, 7.45], [12.714, 5.253, 14.032]], "Te": [[1.376, 8.775, 12.806], [1.328, 3.089, 8.71], [9.577, 8.244, 5.618], [0.385, 4.099, 5.034], [8.226, 1.967, 2.831], [10.104, 12.033, 4.516], [1.853, 13.511, 9.934], [11.775, 12.674, 8.278], [7.962, 1.649, 9.653], [7.211, 3.219, 13.848], [7.964, 5.123, 3.392], [8.304, 13.782, 1.921], [1.923, 5.352, 12.792], [11.432, 2.164, 2.002], [7.684, 10.818, 14.478], [10.069, 12.8, 11.763], [8.22, 0.133, 6.375], [0.973, 6.997, 2.276], [1.644, 2.965, 1.562], [5.483, 1.918, 3.549]]}}, "run_times": ["melt and quench on a learned NEP in LAMMPS, and an anneal on PET-MAD-S 1.6, 6 runs (100 atoms): 822 to 1,285 s each on 4 vCPUs (AMD EPYC, Intel Xeon).", "r²SCAN+rVV10 relaxation in VASP, 6 runs (100 atoms): 515 to 1,317 s each on 16 vCPUs (AMD EPYC, Intel Xeon).", "r²SCAN response to a field in VASP, 4 runs (100 atoms): 1,186 to 3,446 s each on 16 vCPUs (AMD EPYC, Intel Xeon).", "r²SCAN+rVV10 force constants in VASP, 4 runs (100 atoms): 487 to 572 s each on 16 vCPUs (AMD EPYC, Intel Xeon).", "r²SCAN+rVV10 elastic constants in VASP, 6 runs (100 atoms): 648 to 1,603 s each on 16 vCPUs (AMD EPYC, Intel Xeon).", "HSE06 levels in VASP, 4 runs (100 atoms): 189 to 405 s each on 16 vCPUs (AMD EPYC, Intel Xeon).", "r²SCAN optical spectrum in VASP, 4 runs (100 atoms): 337 to 631 s each on 16 vCPUs (AMD EPYC, Intel Xeon)."]}